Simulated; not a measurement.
{"formula": "CoRh4Pt", "space_group": "P4/mmm", "property": "magnetic ground state among collinear orders", "method": {"name": "r²SCAN", "program": "dft", "known_error": "On metals of V to Ni other than oxides and halides in our tests, it told rightly whether a magnet has a net moment or is an antiferromagnet in 82 of 96, made strong magnets' net moments 14% too large on average, and gave moments to 13 of 22 that have no magnetic order. Its competing phases and elements may have used any of our builds. Put on one zero, their energies agreed within 0.13 meV per atom in nine of ten, but about one magnetic run in fifty ended in another state."}, "notes": ["The moments are spins alone, and a site's is that within a sphere whose radius is about 0.4 of its atom's shortest bond.", "A label such as Rh1 counts that element's sites, in the structure's order.", "The values with spin–orbit coupling rest on a further run, with no atom moved and the spins started along c. All the others leave it out.", "The polarisation is averaged over about 0.1 eV.", "Moments that are too large can reverse the polarisation's sign, as they do in iron.", "r²SCAN puts the magnetic metals Cr, Fe and Co too low in energy beside many of their compounds, so one that has been made can seem unstable, most of all where that element is among its competing phases.", "In our tests r²SCAN made most magnetic metals' net moments too large, a few by over half. A weak moment can be several times too large, and even a large one may not be real."], "caution": "Some of these results are doubtful; see the notes after them.", "values": {"magnetic_order": "ferromagnetic", "kind_of_order_is_decided_in_this_method": false, "net_moment_μB_per_formula_unit": 3.79, "magnetisation_T": 0.54, "site_moments_μB": {"Co": 2.22, "Rh1": 0.19, "Rh2": 0.65}, "spin_polarisation_at_fermi_level_percent": 8, "with_spin_orbit": {"sizes_of_spin_moments_μB": {"Co": 2.21, "Rh": {"from": 0.02, "to": 0.57}}, "net_spin_moment_μB_per_formula_unit": 3.19}, "without_it_on_the_same_k_points": {"sizes_of_spin_moments_μB": {"Co": 2.22, "Rh": {"from": 0.06, "to": 0.56}}, "net_spin_moment_μB_per_formula_unit": 2.99}, "list_of_orders": [{"order": "spins opposed in none of the Co–Co pairs at 2.70 Å and half at 11.24 Å", "energy_meV_per_magnetic_atom": -2.8}, {"order": "spins opposed in none of the Co–Co pairs at 2.70 Å and all at 11.24 Å", "energy_meV_per_magnetic_atom": -0.7}, {"order": "parallel spins", "energy_meV_per_magnetic_atom": 0}, {"order": "spins opposed in 1/4 of the Co–Co pairs at 2.70 Å and all at 11.24 Å", "energy_meV_per_magnetic_atom": 59}, {"order": "spins opposed in all of the Co–Co pairs at 2.70 Å and all at 11.24 Å", "energy_meV_per_magnetic_atom": 122}]}, "structure": {"cell": {"a": 2.698, "c": 11.236}, "sites": [["Co", "1a", 0, 0, 0], ["Rh", "2g", 0, 0, 0.3242], ["Rh", "2h", 0.5, 0.5, 0.1555], ["Pt", "1d", 0.5, 0.5, 0.5]], "relaxed_in": "r²SCAN", "starting_structure": "a calculated one from the Alexandria database"}, "ground_state": {"method": "r²SCAN", "program": "dft", "energy_above_hull_meV_per_atom": 61}, "notes_on_the_results": {"notes": ["By their coarse meshes of k-points, the list's energies can be several meV off.", "The magnetic order is undecided, since the lowest states are too close to rank with confidence. One of them has opposed spins and no net moment, and the values are for another.", "This is the lowest state found from 12 collinear starts. The list's distances and energies, per Co, are from rougher runs with fewer k-points, on the structure relaxed from parallel spins. With the full k-points, and relaxed only where that promised a gain, the best other state lies 2.3 meV per Co higher. The list leaves out further states, from +73 up."]}}